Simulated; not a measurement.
{"formula": "C10H24AlNO", "space_group": "P-1", "property": "spin–orbit splittings at the band edges", "method": {"name": "r²SCAN with spin–orbit coupling", "program": "dft", "known_error": "In our tests on 11 semiconductors with no atom heavier than tellurium, r²SCAN's split-off energies were typically 5% under the measured ones (in Carrier and Wei, arXiv:cond-mat/0403409), while its gaps are usually too narrow, and its spin splittings have had only one test against measurement (Sakano et al., arXiv:1205.3005)."}, "notes": ["The bands, and so the gap, were made self-consistent with spin–orbit coupling, with no atom moved.", "The crystal has an inversion, which with time reversal keeps every level twofold, so no band's spins are split.", "Coordinates of k are in the reciprocal axes of the conventional cell.", "The remaining notes are on the crystal's structure and ground state.", "In a crystal of molecules, the gap in r²SCAN+rVV10 was typically 35 to 45% narrower than by G₀W₀ in our tests."], "caution": "The crystal's structure or ground state is in some doubt; see the notes after the results.", "values": {"r²SCAN_gap_without_the_coupling_eV": 4.63, "r²SCAN_gap_with_the_coupling_eV": 4.62, "valence_top_at": "near k = (0.21, 0.58, 0.21)", "conduction_bottom_at": "near k = (0.17, 0.21, 0.08)", "valence_spin_splitting_meV": 0, "valence_spin_splitting_coefficient_α_eV_Å": 0, "conduction_spin_splitting_meV": 0, "conduction_spin_splitting_coefficient_α_eV_Å": 0}, "structure": {"cell": {"a": 8.448, "b": 8.864, "c": 9.529, "alpha": 69.25, "beta": 77.39, "gamma": 61.52}, "sites": [["N", "2i", -0.0198, 0.2755, 0.0525], ["H", "2i", 0.1152, 0.1437, 0.4979], ["H", "2i", 0.1473, 0.7775, 0.7292], ["H", "2i", 0.0648, 0.4027, 0.5988], ["H", "2i", 0.2019, 0.5487, 0.8298], ["H", "2i", 0.2863, -0.0713, 0.5768], ["H", "2i", 0.1998, 0.4626, 0.3172], ["H", "2i", 0.1528, 0.3543, 0.7695], ["H", "2i", 0.1166, 0.3753, 0.121], ["H", "2i", 0.1711, 0.1454, 0.2206], ["H", "2i", 0.291, 0.664, 0.8832], ["H", "2i", 0.144, 0.663, 0.4815], ["H", "2i", 0.321, 0.4929, 0.1419], ["H", "2i", 0.3401, 0.1104, 0.4861], ["H", "2i", 0.2563, 0.2069, 0.0307], ["H", "2i", 0.2985, 0.3261, 0.6065], ["H", "2i", 0.1956, 0.8488, 0.4092], ["H", "2i", 0.4305, 0.8531, 0.806], ["H", "2i", 0.3876, 0.0185, 0.89], ["H", "2i", 0.4271, 0.4191, 0.3102], ["H", "2i", 0.4324, 0.7251, 0.0471], ["H", "2i", 0.3781, 0.8844, 0.1414], ["H", "2i", 0.3707, 0.6287, 0.4531], ["H", "2i", 0.4976, 1.0256, 0.7094], ["H", "2i", 0.4737, 0.3414, 0.7801], ["Al", "2i", 0.0087, 0.8859, 0.1575], ["C", "2i", 0.1736, 0.6777, 0.8408], ["C", "2i", 0.2374, 0.0721, 0.5598], ["C", "2i", 0.2109, 0.114, 0.7085], ["C", "2i", 0.179, 0.3102, 0.6694], ["C", "2i", 0.1409, 0.2472, 0.1101], ["C", "2i", 0.2475, 0.7043, 0.2452], ["C", "2i", 0.2997, 0.5102, 0.2538], ["C", "2i", 0.2373, 0.7126, 0.4056], ["C", "2i", 0.3902, 0.996, 0.7839], ["C", "2i", 0.4032, 0.7468, 0.1577], ["O", "2i", 0.013, 0.106, 0.0357]], "relaxed_in": "r²SCAN+rVV10", "starting_structure": "a measured one from the Crystallography Open Database"}, "ground_state": {"method": "r²SCAN+rVV10", "program": "dft", "energy_above_hull_meV_per_atom": 199, "magnetic_order": "none"}, "notes_on_the_results": {"notes": ["Without the coupling, neither edge is a threefold level that lies clear of the other bands, so no split-off energy is given.", "The remaining notes are on the crystal's structure and ground state.", "The crystal's relaxation moved far from the starting structure.", "Its volume ends 10% smaller than in the measured structure from which it began. The calculation leaves out thermal and zero-point expansion."]}, "run_times": {"this_property": ["r²SCAN single point, 2 runs (74 atoms): 5 s (18 k-points) and 19 s (80 k-points) on 16 vCPUs (AMD EPYC).", "r²SCAN single point with band energies, 3 runs (74 atoms, 18 k-points): from 10 s (bands at 15 k-points) to 30 s (bands at 97 k-points) on 16 vCPUs (AMD EPYC), summing to 56 s.", "r²SCAN+SOC single point with band energies (74 atoms, 18 k-points, with a search for the band edges over many further k-points): 23 s on 16 vCPUs (AMD EPYC).", "Together these used 27 vCPU-minutes."]}}